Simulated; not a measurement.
{"formula": "La2Au4Al3", "space_group": "Cmce", "property": "Mössbauer parameters", "of": {"nucleus": "197Au"}, "method": {"name": "r²SCAN", "program": "dft", "known_error": "Those of linear gold(I) were 11 to 38% too small, and those of square-planar gold(III) up to 1.9 mm/s off, most of all where the measured one is near zero."}, "notes": ["Spin–orbit coupling is left out, which can move the gradients at and beside Au. In our tests it moved some heavy elements' by next to nothing, and Bi's in Bi₂Se₃ by over half.", "The line was fitted to shifts from −1.47 to +2.45 mm/s, so one outside that range may be further off."], "values": {"sites": {"Au1": {"isomer_shift_mm_per_s": null, "quadrupole_splitting_mm_per_s": 2.42, "Vzz_1e21_V_per_m2": 22.4, "asymmetry": 0.34, "Vzz_axis": "at 86° to its shortest bond (to Al)"}, "Au2": {"isomer_shift_mm_per_s": null, "quadrupole_splitting_mm_per_s": -1.31, "Vzz_1e21_V_per_m2": -12.2, "asymmetry": 0.32, "Vzz_axis": "at 38° to its shortest bond (to Al)"}}}, "structure": {"cell": {"a": 6.148, "b": 16.015, "c": 7.618}, "sites": [["La", "8f", 0, 0.1097, 0.4087], ["Au", "8e", 0.25, 0.441, 0.25], ["Au", "8f", 0, 0.1814, 0.0198], ["Al", "4a", 0, 0, 0], ["Al", "8e", 0.25, 0.2705, 0.25]], "relaxed_in": "r²SCAN", "starting_structure": "a calculated one from the Alexandria database"}, "ground_state": {"method": "r²SCAN", "program": "dft", "energy_above_hull_meV_per_atom": 116, "magnetic_order": "none"}, "notes_on_the_results": {"notes": ["The parameters are for atoms at rest. Velocities are for the γ ray of 77.3 keV. The splitting has the sign of eQVzz, for the ground level's tabulated quadrupole moment Q of +547 mb (Stone, IAEA, INDC(NDS)-0833, 2021). A site's number counts its element's sites in the structure's order.", "At Au1 the isomer shift comes out as +5.57 mm/s.", "At Au2 the isomer shift comes out as +4.48 mm/s.", "By Löwdin's projections in the DFT code, Au1's d orbitals hold 9.59 electrons, and dxy + dx²−y² − (dxz + dyz)/2 − dz² is −0.02, with z along the axis of Vzz; Au2's d orbitals hold 9.54 electrons, and dxy + dx²−y² − (dxz + dyz)/2 − dz² is +0.02, with z along the axis of Vzz. These counts move charge from anions to cations, so they compare only between sites with like neighbours, and to about 0.03 electron. A positive imbalance makes Vzz more positive, but uneven p orbitals, which aren't counted, often outweigh it.", "The isomer shift is against a source in Pt, from the density at the nucleus by a straight line that is fitted to the measured shifts of 12 sites. It misses those by nearly a fifth of their range, so the shift isn't given as a value."]}, "run_times": {"this_property": ["r²SCAN single point with electric field gradients (18 atoms, 576 k-points): 2.9 min on 4 vCPUs (Intel Xeon).", "r²SCAN single point with electric field gradients on a coarser k-mesh as a check (18 atoms, 240 k-points): 2.6 min on 4 vCPUs (Intel Xeon).", "r²SCAN single point (18 atoms, 240 k-points): 27 s on 16 vCPUs (Intel Xeon).", "Together these used 30 vCPU-minutes."]}}